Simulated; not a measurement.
{"formula": "Ba2CrN3", "space_group": "Cmce", "property": "Bader charges", "method": {"name": "r²SCAN, with Bader's analysis of the density", "program": "our DFT code", "known_error": "In our tests on over 100 crystals, our DFT code's and VASP's mean charges of an element differed by 0.01 e in the median, and by about 0.3 e at most, in perchlorates, where our DFT code's match a calculation with all the electrons."}, "notes": ["Sites are numbered by element in the order of the structure's list, and are given only where an element's atoms differ by 0.05 e or more.", "A Bader charge is not an oxidation state: in a salt it's usually smaller, and in an alloy it also counts how the atoms share the space.", "Our own script averages the atoms' charges, and gives any maximum of the density on a bond between two like atoms of a non-metal or metalloid to those atoms.", "Electrons between the atoms, as in an electride, count as an atom's unless the density has a maximum there.", "The remaining notes are on the crystal's structure and ground state.", "r²SCAN can give a metal moments that are too large, or that the real one lacks, and can choose the wrong order."], "caution": "The crystal's structure or ground state is in some doubt; see the notes after the results.", "structure": {"cell": {"a": 5.799, "b": 11.552, "c": 12.879}, "sites": [["Ba", "8f", 0, 0.0598, 0.1421], ["Ba", "8f", 0, 0.1429, 0.5806], ["Cr", "8f", 0, 0.2413, 0.3321], ["N", "8e", 0.25, 0.2678, 0.25], ["N", "8f", 0, 0.0962, 0.3681], ["N", "8f", 0, 0.1675, 0.9406]], "relaxed_in": "r²SCAN", "starting_structure": "a calculated one from the Materials Project"}, "values": {"mean_charges_e": {"Ba": 1.4, "Cr": 1.67, "N": -1.49}, "charges_of_unlike_sites_e": {"N1": -1.46, "N2": -1.51, "N3": -1.51}, "mean_basin_volumes_Å3": {"Ba": 24.8, "Cr": 8.2, "N": 16.7}}, "ground_state": {"method": "r²SCAN", "program": "our DFT code", "energy_above_hull_meV_per_atom": 44, "magnetic_order": "antiferromagnetic"}, "notes_on_the_results": {"notes": ["The remaining notes are on the crystal's structure and ground state.", "The crystal lies 44 meV per atom above another structure of this formula, one built by analogy with a form of Sr₂CrN₃, in space group P-1.", "In its magnetic order, a distortion shifts atoms by up to 0.02 Å, which is averaged out in the structure that is given.", "The ground state's bands, in r²SCAN, touch or overlap only slightly, and that functional can close a real gap."]}, "run_times": {"this_property": ["Our DFT code, r²SCAN single point with Bader charges (48 atoms, 120 k-points, spin-polarised): 12 min on 16 vCPUs (AMD EPYC)."]}}